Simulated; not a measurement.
{"formula": "LaRuGe", "space_group": "P4/nmm", "property": "optical response and colour of a metal", "method": {"name": "r²SCAN", "program": "dft", "known_error": "In our tests on 21 metals, its reflectance near 633 nm missed the measured one by 4 percentage points in the median, but by 19 to 28 in copper, TiN and AuAl₂, and in an earlier test by 38 in VN."}, "notes": ["The spectrum is that of independent particles, without local fields or spin–orbit coupling. The free electrons' damping isn't calculated, but taken as 0.1 eV. The transitions between bands are smeared by 0.1 eV, and their lifetimes, which would smooth peaks and dips, are left out.", "A reflectance is a flat surface's at normal incidence, and the colour is that of its mirror reflection in daylight. They and ε are means over polarisations. The film is free-standing and has that mean ε, and the sunlight is AM1.5G. The sphere is far smaller than the wavelength, and a value for a range is a mean over photon energy. The dip is the lowest clear local minimum from 390 to 750 nm, and its place is only rough.", "r²SCAN misplaces the f levels of La, so the transitions from or to them are unreliable.", "The lowest plasmon is taken as the first energy at which ε₁ rises through zero with an ε₂ under 2, or under 5 if that zero is sharp. The strongest peak of energy loss can lie far higher. Over 8 eV ε₁ often grazes zero, so the plasmon can be many eV wide, and another zero could have counted. Its energy hasn't been tested against measurement."], "values": {"unscreened_plasma_energy_of_free_electrons_eV": 3.2, "least_unscreened_plasma_energy_over_polarisations_eV": 3.02, "polarisation_of_plasmon_and_onset": "along c", "lowest_plasmon_eV": 11.38, "interband_onset_eV": null, "reflectance_percent": {"450 nm": 43, "550 nm": 48, "633 nm": 49, "650 nm": 49}, "permittivity_at_633_nm": {"ε1": 5.7, "ε2": 20}, "dip_in_reflectance": {"wavelength_nm": 470, "reflectance_percent": 41}, "interband_ε2": {"0.5 eV": 15, "0.75 eV": 18, "1 eV": 25, "1.25 eV": 19, "1.5 eV": 16, "2 eV": 20, "3 eV": 14, "5 eV": 10}, "colour_CIELAB": {"L*": 74, "a*": 2, "b*": 4, "C*": 5}, "sunlight_absorbed_by_an_opaque_piece_percent": 51, "daylight_through_a_10_nm_film_percent": 27, "width_of_hyperbolic_range_eV": 0.0, "absorption_of_a_small_sphere_in_water_um2_per_um3": {"400 to 700 nm": 14, "700 to 1350 nm": 5.9}, "mean_interband_ε2_from_800_to_2500_nm": 19}, "structure": {"origin_choice": 2, "cell": {"a": 4.338, "c": 7.077}, "sites": [["La", "2c", 0.25, 0.25, 0.3073], ["Ru", "2a", 0.75, 0.25, 0], ["Ge", "2c", 0.25, 0.25, 0.8193]], "relaxed_in": "r²SCAN", "starting_structure": "a calculated one from the Materials Project"}, "ground_state": {"method": "r²SCAN", "program": "dft", "energy_above_hull_meV_per_atom": 0, "magnetic_order": "none"}, "notes_on_the_results": {"notes": ["The free electrons' plasma energy is 3.20 eV (3.0 across c and 3.5 along c). The plasmon is given for light polarised along c, where the crystal conducts best. That polarisation's ε₁ first rises through zero at 0.87 eV, but with an ε₂ of 24 that is too damped to count as a plasmon. The lowest zero that is sharp, or has little loss, is the plasmon at 11.38 eV.", "Up to 8 eV, the mean ε₂ of the transitions between bands has local peaks of 25 at 1.0 eV and 13 at 3.8 eV. For light polarised along c, the ε₂ of the transitions between bands is already over 1 at 0.3 eV, the lowest energy that is looked at, so no onset is given. A clear window, in which it stays under 1 just above the plasmon, is looked for only where the plasmon lies under 5 eV.", "At 633 nm, by axis, ε is 6.4 + 24i across c and 4.4 + 13i along c. Depending on the polarisation, it reflects 53% across c and 42% along c, a contrast of 12 points by the unrounded values.", "Between 0.5 and 5 eV, a small sphere of it in water absorbs with its most prominent peak at 3.32 eV, where its cross-section for each volume is 30 μm² per μm³ and ε is −1.2 + 9.0i for the polarisation that absorbs most. By 5 eV that cross-section has risen further, to 47. The sphere's plasmon needs ε₁ near −3.5 and a small ε₂.", "From 1.00 eV to 1.45 eV, ε₁ is negative for one polarisation and positive for another, and that is the widest of several such stretches. But to count as hyperbolic it has to be larger in size than ε₂ in both, and no such range is 0.05 eV wide. Within that stretch it comes nearest at 1.28 eV, where ε is 11 + 20i across c and −6.8 + 16i along c."]}, "run_times": {"this_property": ["r²SCAN single point with independent-particle optics (6 atoms, 432 k-points, 73 empty bands): 5.3 min on 4 vCPUs (AMD EPYC)."]}}